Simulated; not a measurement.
{"formula": "ScHfFeCo", "space_group": "F-43m", "property": "altermagnetism and spin splitting", "method": {"name": "r²SCAN", "program": "dft", "known_error": "Its classing of a given order agreed with a second analysis for all 137 antiferromagnets in our tests, so it is as sure as the calculated order and structure."}, "notes": ["The values leave out spin–orbit coupling.", "The remaining notes are on the crystal's structure and ground state.", "r²SCAN puts the magnetic metals Cr, Fe and Co too low in energy beside many of their compounds, so one that has been made can seem unstable, most of all where that element is among its competing phases.", "r²SCAN can give a metal moments that are too large, or that the real one lacks, and can choose the wrong order."], "caution": "The crystal's structure or ground state is in some doubt; see the notes after the results.", "values": {"is_altermagnet": false, "largest_spin_moment_within_a_sphere_μB": 1.23}, "structure": {"cell": {"a": 6.27}, "sites": [["Sc", "4a", 0, 0, 0], ["Hf", "4b", 0.5, 0.5, 0.5], ["Fe", "4c", 0.25, 0.25, 0.25], ["Co", "4d", 0.75, 0.75, 0.75]], "relaxed_in": "r²SCAN", "starting_structure": "a calculated one from the Alexandria database"}, "ground_state": {"method": "r²SCAN", "program": "dft", "energy_above_hull_meV_per_atom": 101, "magnetic_order": "antiferromagnetic"}, "notes_on_the_results": {"notes": ["In the calculated order, spins are opposed in 1/3 of the Co–Fe pairs at 3.13 Å and in 2/3 of the Co–Co pairs at 4.43 Å. The real crystal's pattern can be another.", "It isn't an altermagnet, since a translation takes one spin's atoms to the other's, which makes the two spins' bands the same at every k-point. None of the orders that were searched is one.", "The remaining notes are on the crystal's structure and ground state.", "In its magnetic order, a distortion strains the crystal by up to 1.1%, which is averaged out in the structure that is given."]}}